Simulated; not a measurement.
{"fragment": "P2", "formula": "P2", "face": "Rh(111)", "about": "Part of a survey of atoms and small clusters of C, B, Si and P, some with N or O, which a precursor or co-reactant might leave in the thermal atomic layer deposition of Rh on itself. The slab was cut from the crystal at rev-vdW-DF2's lattice (a = 3.811 Å), and is 6.6 Å thick, with its lowest 50% of atoms held. In rev-vdW-DF2's tests of this slab with Cl, CO and an adatom, a finer k-mesh than the energies' moved an energy of adsorption by up to 0.01 eV (0.6%), a wider cell (where the site was the same) by 0.04 eV (2.1%), and more held layers by 0.06 eV (3.0%), where the percentages are of those energies' mean size. The clean slab has no moment in rev-vdW-DF2, but r²SCAN+rVV10 has a magnetic state that is 3 meV an atom lower, which isn't used.", "method": "Plane-wave PAW DFT. rev-vdW-DF2 made the structures and vibrations, from starts that learned potentials proposed, and r²SCAN+rVV10, optB88-vdW and RPBE are single points on those structures. optB88-vdW is close kin to rev-vdW-DF2, so their agreement shows little, and RPBE has no dispersion, so it binds large fragments too weakly. A star marks what is adsorbed. Each fragment is alone in its cell on a clean face, where a film that grows is crowded and rough. Energies are electronic, with no zero-point energy unless they say so. The slab is Rh64, with its lowest 32 atoms held, in a cell of 1.01 nm² by 22.5 Å, with a dipole correction. Its k-mesh is 2×2 shifted for structures and 3×3 shifted for energies, which are extrapolated from a Gaussian smearing of 0.2 eV. Each energy had a search for lower electronic states. rev-vdW-DF2's also tested for a magnet, and the other methods have spin only where it found one. Free molecules and solids were relaxed in rev-vdW-DF2 too, in cells and meshes of their own, and each method has one cutoff for them and the slab. Atoms count as bonded within 1.22 times the sum of their covalent radii plus 0.1 Å, and hollows of different stacking aren't told apart. Wavenumbers are with the slab held still, so by the reduced mass the stretch of a bond to one of its atoms is too low, by up to about half where that atom is much the lighter.", "search": "The learned potential PET-MAD relaxed 40 starts, which were made by docking it at random sites. It then tried 16 changes to the lowest. Another learned potential relaxed 48 more starts. DFT relaxed 3 of the proposed structures.", "known_errors": ["Against 9 binding energies of H, O and small molecules on Ru, Rh and Ir, derived from measurements, the mean absolute error was 0.33 eV (29% of the mean size) in rev-vdW-DF2, 0.49 (43%) in r²SCAN+rVV10, 0.33 (29%) in optB88-vdW and 0.29 (25%) in RPBE. In rev-vdW-DF2, all of them were too strong. RPBE's error is mostly that of NH₃ and two alkanes, which it binds too weakly or not at all. In rev-vdW-DF2, 7 differences between them of over 0.2 eV (0.61 on average) were 25% off, and 100% had the right sign. So rev-vdW-DF2 missed our pass mark (0.2 eV and 25%, with differences under 50% off and 85% right in sign). Trends between faces are barely tested. No measured case had a halogen, a precursor or a large ligand, or was on Mo or a compound.", "No measured case had B, Si, P, a bare cluster or a C–C scission, and the error in an energy of formation grows with each atom.", "A random 75 early fragments were searched again, about three times as hard and from another seed. In rev-vdW-DF2 that found a state over 0.1 eV lower (3% of a mean formation energy) in 6 of them, by at most 0.8 eV. The larger ones among them had had about 50 to 65 starts on PET-MAD, where later ones have 112."], "first_starts_that_became_something_else_on_PET-MAD": {"2 P*": 23}, "formation_energy_eV": {"reaction": "2 PH3(g) → P2* + 3 H2(g)", "rev-vdW-DF2": -3.57, "r²SCAN+rVV10": -3.81, "optB88-vdW": -3.38, "RPBE": -2.68, "range": "1.13 eV, 34% of their mean size (0.43 eV without RPBE)", "signs": "agree"}, "formation_energy_per_atom_eV": {"rev-vdW-DF2": -1.78, "r²SCAN+rVV10": -1.9, "optB88-vdW": -1.69, "RPBE": -1.34}, "in_rev-vdW-DF2": {"bonded": "P to 3 Rh (×2)", "bonds_to_the_slab_Å": {"P1–Rh(s)": [2.21, 2.36, 2.44], "P2–Rh(s)": [2.21, 2.37, 2.46]}, "own_bonds_Å": {"P1–P2": 2.28}, "bader_charge_e": 0.23, "bader_charges_e": {"P1": 0.12, "P2": 0.11}, "work_function_eV": {"clean": 5.43, "with_it": 5.32}, "d_band_centre_of_the_bonded_atoms_when_clean_eV": -1.77, "largest_move_of_a_slab_atom_Å": 0.2, "wavenumbers_cm-1": "88 134 199 322 329 350", "poses_and_their_eV_above_it_on_the_structures_mesh": [["P to 3 Rh (×2)", 0.0], ["P to 3 Rh", 2.37]], "structure_Å": "P1 0.00 0.00 1.80; P2 -0.19 -2.27 1.81; Rh(s) -1.47 -1.12 0.20; Rh(s) 1.29 -1.16 0.20; Rh(s) -0.10 1.31 0.02; Rh(s) -0.08 -3.56 0.01"}, "doubts": ["Some of these results are doubtful; see the notes after them."], "notes_on_the_results": {"doubts": ["It has a pose 0.76 eV lower in rev-vdW-DF2 that counts as broken, though its P–P distance is only 3.11 Å, so its energy depends on where a bond is taken to end.", "In DFT 1 of its 3 starts didn't stay whole, and the lowest of those became 2 P*, so this minimum may be a high and short-lived one, whose energy is no guide to how strongly the face binds it."]}, "run_times": ["a search for a fragment's poses with the learned potential PET-MAD (66 atoms): 136 s on 16 vCPUs (Intel Xeon).", "relaxations with a learned potential, and not DFT (66 atoms): 4 s on one shared H100.", "rev-vdW-DF2 relaxation of a slab, 4 runs (64 to 66 atoms): 27 to 85 s each on 16 vCPUs (AMD EPYC, Intel Xeon).", "rev-vdW-DF2 single point on a slab, with a search for lower electronic states, 3 runs (64 to 66 atoms): 21 to 704 s each on 16 vCPUs (AMD EPYC, Intel Xeon).", "r²SCAN+rVV10 single point on a slab, with a search for lower electronic states, 2 runs (64 to 66 atoms): 103 to 159 s each on 16 vCPUs (AMD EPYC).", "optB88-vdW single point on a slab, with a search for lower electronic states, 2 runs (64 to 66 atoms): 43 to 59 s each on 16 vCPUs (AMD EPYC, Intel Xeon).", "RPBE single point on a slab, with a search for lower electronic states, 2 runs (64 to 66 atoms): 26 to 32 s each on 16 vCPUs (AMD EPYC).", "rev-vdW-DF2 force constants of an adsorbate by finite differences in the DFT code (66 atoms): 132 s on 16 vCPUs (AMD EPYC)."]}